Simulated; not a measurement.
{"formula": "TlNiGaO4", "space_group": "Imma", "property": "band gap", "method": {"name": "HSE06, without phonons or spin–orbit coupling, but for the values that name the coupling", "program": "dft", "known_error": "In our tests on 44 magnetic insulators of 3d metals, HSE06 missed the measured gap, mostly an edge of absorption, by 0.7 eV on average, and was usually too wide."}, "notes": ["Whether the gap is direct is judged in the zone of the magnetic cell, which is twice as large as the crystal's primitive cell and folds its bands.", "That is with the moments along c, and is only an estimate, since a magnet's band edges may be other states in the two methods.", "The remaining notes are on the crystal's structure and ground state.", "r²SCAN+U can choose the wrong magnetic order, or give one to a crystal that really has none."], "structure": {"cell": {"a": 6.147, "b": 6.23, "c": 8.635}, "sites": [["Tl", "4a", 0, 0, 0], ["Ni", "4c", 0.25, 0.25, 0.25], ["Ga", "4e", 0, 0.25, 0.6254], ["O", "8h", 0, 0.0081, 0.2581], ["O", "8i", 0.2385, 0.25, 0.4899]], "relaxed_in": "r²SCAN+U (U = 2.4 eV on Ni)", "starting_structure": "a calculated one from the Alexandria database"}, "values": {"band_gap_eV": 1.86, "gap_type": "direct", "least_direct_gap_eV": 1.86, "band_gap_with_spin_orbit_eV": 1.87, "sizes_of_the_largest_moments_within_atomic_spheres_μB": {"Ni": 1.72}}, "ground_state": {"method": "r²SCAN+U", "program": "dft", "energy_above_hull_meV_per_atom": 103, "band_gap_eV": 0.89, "band_gap_with_spin_orbit_eV": 0.9, "magnetic_order": "antiferromagnetic"}, "notes_on_the_results": {"notes": ["The gap with spin–orbit coupling is HSE06's, plus the 0.01 eV that the coupling adds to the gap in r²SCAN+U on this structure."]}, "run_times": {"this_property": ["HSE06 single point with band energies (28 atoms, 24 k-points, bands at 4 k-points, spin-polarised): 97 s on 16 vCPUs (Intel Xeon)."]}}